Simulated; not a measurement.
{"step": "Al(CH3)2ClI* → Al(CH3)2I* + Cl*", "face": "Al₃Ti(110)", "about": "Part of a network of reactions for the thermal atomic layer deposition of Al3Ti on itself. The slab was cut from the crystal at rev-vdW-DF2's lattice (a = 3.833, c = 8.610 Å), and is 8.1 Å thick, with its lowest 57% of atoms held and Al outermost. In rev-vdW-DF2 it had the lowest surface energy of 23 endings of 9 low-index faces that aren't polar, each in its smallest cell, at chemical potentials midway between those of the film's equilibria with its two neighbouring solids. In rev-vdW-DF2's tests of this slab with Cl, CO and an adatom, a finer k-mesh than the energies' moved an energy of adsorption by up to 0.03 eV (1.9%), a wider cell (where the site was the same) by 0.007 eV (0.5%), and more held layers by 0.07 eV (4.5%), where the percentages are of those energies' mean size.", "method": "Plane-wave PAW DFT in our DFT code. rev-vdW-DF2 made the structures and vibrations, from starts that learned potentials proposed, and r²SCAN+rVV10, optB88-vdW and RPBE are single points on those structures. optB88-vdW is close kin to rev-vdW-DF2, so their agreement shows little, and RPBE has no dispersion, so it binds large fragments too weakly. A star marks what is adsorbed. Each fragment is alone in its cell on a clean face, where a film that grows is crowded and rough. Energies are electronic, with no zero-point energy unless they say so. The slab is Al66Ti18, with its lowest 48 atoms held, in a cell of 1.40 nm² by 27.5 Å, with a dipole correction. Its k-mesh is 2×2 shifted for structures and 3×3 shifted for energies, which are extrapolated from a Gaussian smearing of 0.2 eV. Each energy had a search for lower electronic states. rev-vdW-DF2's also tested for a magnet, and the other methods have spin only where it found one. Wavenumbers are with the slab held still, so by the reduced mass the stretch of a bond to one of its atoms is too low, by up to about half where that atom is much the lighter. Reactants and products are each at their lowest found, and apart, from runs that aren't among those timed here. Atoms count as bonded within 1.22 times the sum of their covalent radii plus 0.1 Å, and hollows of different stacking aren't told apart.", "search": "The learned potential PET-MAD began 18 scans and 40 guesses with the bonds half made, and refined the lowest, which it also tried at 24 other places. Another learned potential climbed from 32 copies of the lowest tops. DFT tried 3 of the lowest paths, and a lower one may exist. Moves between sites and conformers are taken to be faster than the step. One calculator jumped between all these structures, which is the likely cause of any warning on its trajectory's energy.", "known_errors": ["Against 15 barriers of small molecules on Ru, Rh, Ir and NiAl, derived from measurements (three are those of functionals that match molecular beams, one of them RPBE), the mean absolute error was 0.41 eV (46% of the mean size) in rev-vdW-DF2, 0.50 (55%) in r²SCAN+rVV10, 0.35 (39%) in optB88-vdW and 0.16 (18%) in RPBE. On average rev-vdW-DF2 put the 7 from the gas 0.56 eV (77%) too low, the 5 splittings on the surface 0.29 eV (31%) too low and the 3 recombinations 0.28 eV (22%) too high. In rev-vdW-DF2, 29 differences between them of over 0.2 eV (0.87 on average) were 58% off, and 86% had the right sign. So rev-vdW-DF2 missed our pass mark (0.2 eV and 25%, with differences under 50% off and 85% right in sign). RPBE met it. Trends between faces are barely tested. No measured case had a halogen, a precursor or a large ligand, or was on Mo or a silicide.", "In all 26 whole reactions that were checked against tabulated enthalpies (of metal halides, carbonyls and RuO₄), all four methods put the way from the gaseous precursor to the film too far uphill, by a mean 1.6 to 1.9 eV a molecule (47% to 57% of the mean size). Their spread doesn't show this error, and how it's shared among the steps is unknown.", "A random 162 steps were searched again on PET-MAD alone, about three times as hard and from another seed. In rev-vdW-DF2 its top was over 0.1 eV lower (about 14% of a typical barrier) in 24, and that much higher in 11. Only 10 of the lower ones were converged saddles that lead to the products, and those were at most 0.5 eV lower.", "As a test of the program alone, VASP made r²SCAN+rVV10 single points on the same structures for 1099 steps of smaller fragments without spin. Its barriers differed from our DFT code's by a mean 0.004 eV (0.6% of their mean size), and by at most 0.03."], "outcome": "The top is a saddle that was converged on DFT's forces, with a negative curvature along its mode. DFT relaxations from its two sides gave the structures before and after it. Those could stop at 0.05 eV/Å, so either may be a shelf and no true minimum.", "reaction_energy_eV": {"rev-vdW-DF2": -0.01, "r²SCAN+rVV10": -0.04, "optB88-vdW": 0.12, "RPBE": 0.2, "range": "0.24 eV, of values near zero (0.16 eV without RPBE)", "signs": "differ"}, "in_rev-vdW-DF2": {"apart": {"Al(CH3)2ClI*": "Cl to 1 Al; I to 1 Al", "Al(CH3)2I*": "Al to 4 Al and 1 Ti; I to 2 Al", "Cl*": "Cl to 2 Al"}, "along_the_path": {"before": {"eV_against_the_top_on_the_structures_mesh": -0.68, "parting_Al1–Cl10_Å": 2.3, "bonded": "Cl to 1 Al; I to 1 Al"}, "top": {"eV_against_the_top_on_the_structures_mesh": 0.0, "parting_Al1–Cl10_Å": 3.2, "bonded": "Cl to 2 Al"}, "after": {"eV_against_the_top_on_the_structures_mesh": -0.43, "parting_Al1–Cl10_Å": 4.42, "bonded": "Al to 1 Al; Cl to 2 Al; I to 1 Al"}}, "at_the_top": {"bonds_to_the_slab_Å": {"Cl10–Al(s)": [2.44, 2.44]}, "own_bonds_Å": {"Al1–C2": 1.95, "Al1–C6": 1.95, "Al1–I11": 2.58}, "bader_charge_e": -0.89, "bader_charges_e": {"Al1": 2.16, "C2": -0.75, "C6": -0.74, "Cl10": -0.88, "I11": -0.74}, "work_function_eV": {"clean": 4.3, "with_it": 4.2}, "largest_move_of_a_slab_atom_Å": 0.06, "wavenumbers_cm-1": "43i 15 23 33 41 53 79 90 107 125 132 140 146 201 266 547 590 644 682 703 715 1176 1183 1386 1391 1393 1400 2920 2931 2988 3005 3017 3023", "structure_Å": "Al1 0.00 0.00 3.65; C2 0.13 -1.94 3.50; H3 1.12 -2.31 3.80; H4 -0.63 -2.42 4.14; H5 -0.07 -2.28 2.47; C6 1.03 1.36 4.59; H7 1.25 2.21 3.92; H8 0.46 1.75 5.45; H9 1.99 0.97 4.96; Cl10 2.76 -0.08 2.03; I11 -2.35 0.90 3.07; Al(s) 4.15 -0.13 0.03; Al(s) 1.37 -0.13 0.02"}}, "run_times": ["a search for a fragment's poses with the learned potential PET-MAD (95 atoms): 676 s on 16 vCPUs (Intel Xeon).", "a search for a step's saddles with the learned potential PET-MAD (95 atoms): 1,966 s on 16 vCPUs (AMD EPYC).", "rev-vdW-DF2 search for a saddle and its ends in our DFT code, with the learned potential PET-MAD choosing the steps, 3 runs (95 atoms): 288 to 4,470 s each on 16 vCPUs (AMD EPYC, Intel Xeon).", "rev-vdW-DF2 relaxation of a slab in our DFT code (84 atoms): 22 s on 16 vCPUs (AMD EPYC).", "rev-vdW-DF2 single point on a slab in our DFT code, with a search for lower electronic states, 3 runs (84 to 95 atoms): 15 to 220 s each on 16 vCPUs (AMD EPYC).", "r²SCAN+rVV10 single point on a slab in our DFT code, with a search for lower electronic states, 2 runs (84 to 95 atoms): 85 to 203 s each on 16 vCPUs (AMD EPYC, Intel Xeon).", "optB88-vdW single point on a slab in our DFT code, with a search for lower electronic states, 2 runs (84 to 95 atoms): 29 to 209 s each on 16 vCPUs (AMD EPYC, Intel Xeon).", "RPBE single point on a slab in our DFT code, with a search for lower electronic states, 2 runs (84 to 95 atoms): 21 to 105 s each on 16 vCPUs (AMD EPYC, Intel Xeon).", "searches for saddles and their ends with a learned potential, and not DFT (95 atoms): 38 s on one shared H100.", "rev-vdW-DF2 relaxation of a held top in our DFT code, with the learned potential PET-MAD choosing the steps (95 atoms): 89 s on 16 vCPUs (Intel Xeon).", "rev-vdW-DF2 force constants of an adsorbate by finite differences in our DFT code, 2 runs (95 atoms): 396 to 486 s each on 16 vCPUs (AMD EPYC)."]}